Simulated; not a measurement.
{"formula": "NiSn2Te2F2", "space_group": "P-4m2", "property": "optical response and colour of a metal", "method": {"name": "r²SCAN", "program": "dft", "known_error": "In our tests on 21 metals, its reflectance near 633 nm missed the measured one by 4 percentage points in the median, but by 19 to 28 in copper, TiN and AuAl₂, and in an earlier test by 38 in VN."}, "notes": ["The spectrum is that of independent particles, without local fields or spin–orbit coupling. The free electrons' damping isn't calculated, but taken as 0.1 eV. The transitions between bands are smeared by 0.1 eV, and their lifetimes, which would smooth peaks and dips, are left out.", "A reflectance is a flat surface's at normal incidence, and the colour is that of its mirror reflection in daylight. They and ε are means over polarisations. The film is free-standing and has that mean ε, and the sunlight is AM1.5G. The sphere is far smaller than the wavelength, and a value for a range is a mean over photon energy.", "The lowest plasmon is taken as the first energy at which ε₁ rises through zero with an ε₂ under 2, or under 5 if that zero is sharp. The strongest peak of energy loss can lie far higher."], "values": {"unscreened_plasma_energy_of_free_electrons_eV": 3.63, "least_unscreened_plasma_energy_over_polarisations_eV": 0.43, "polarisation_of_plasmon_and_onset": "across c", "lowest_plasmon_eV": 1.34, "interband_onset_eV": null, "width_of_clear_window_above_plasmon_eV": 0.0, "reflectance_percent": {"450 nm": 41, "550 nm": 38, "633 nm": 38, "650 nm": 37}, "permittivity_at_633_nm": {"ε1": 8.8, "ε2": 11}, "interband_ε2": {"0.5 eV": 19, "0.75 eV": 5.2, "1 eV": 1.9, "1.25 eV": 1.6, "1.5 eV": 4.3, "2 eV": 11, "3 eV": 11, "5 eV": 7.6}, "colour_CIELAB": {"L*": 68, "a*": 0, "b*": -3, "C*": 3}, "sunlight_absorbed_by_an_opaque_piece_percent": 55, "daylight_through_a_10_nm_film_percent": 36, "width_of_hyperbolic_range_eV": 0.98, "absorption_of_a_small_sphere_in_water_um2_per_um3": {"400 to 700 nm": 13, "700 to 1350 nm": 10}, "mean_interband_ε2_from_800_to_2500_nm": 4.5}, "structure": {"cell": {"a": 4.012, "c": 9.201}, "sites": [["Ni", "1a", 0, 0, 0], ["Sn", "2g", 0, 0.5, 0.3365], ["Te", "2g", 0, 0.5, 0.8416], ["F", "1c", 0.5, 0.5, 0.5], ["F", "1d", 0, 0, 0.5]], "relaxed_in": "r²SCAN", "starting_structure": "a calculated one from the Open Quantum Materials Database"}, "ground_state": {"method": "r²SCAN", "program": "dft", "energy_above_hull_meV_per_atom": 209, "magnetic_order": "none"}, "notes_on_the_results": {"notes": ["The free electrons' plasma energy is 3.63 eV (4.4 across c and 0.4 along c). The plasmon is given for light polarised across c, where the crystal conducts best. With the transitions between bands, the lowest plasmon lies at 1.34 eV, where that polarisation's ε₁ rises through zero and ε₂, with the free electrons' part, is 2.2. With such a loss a zero counts only if its width is under a fifth of its energy, and this one's width is 0.12 eV, which depends on the assumed damping. By axis, the lowest plasmons are: 1.34 eV across c and none under 8 eV (a zero at 4.43 eV is too damped) along c.", "Up to 8 eV, the mean ε₂ of the transitions between bands has a local peak of 12 at 2.6 eV. For light polarised across c, the ε₂ of the transitions between bands is already over 1 at 0.3 eV, the lowest energy that is looked at, so no onset is given. It is over 1 at the plasmon, so no clear window, in which it would stay under 1, opens there.", "At 633 nm, depending on the polarisation, it reflects 35% across c and 44% along c, a contrast of 9 points.", "Between 0.5 and 5 eV, a small sphere of it in water absorbs with its most prominent peak at 1.25 eV, where its cross-section for each volume is 41 μm² per μm³ and ε is −3.5 + 2.2i for the polarisation that absorbs most. By 5 eV that cross-section has risen further, to 59. The sphere's plasmon needs ε₁ near −3.5 and a small ε₂.", "From 0.3 eV, the lowest energy that is looked at, to 1.28 eV the crystal is hyperbolic: ε₁ is negative for one polarisation and positive for another, and in both larger in size than ε₂. The loss matters least at 0.92 eV, where ε is −21 + 5.0i across c and 13 + 2.3i along c. Its upper end is set by the negative ε₁, and just beyond it ε is −2.0 + 2.1i across c."]}, "run_times": {"this_property": ["r²SCAN single point with independent-particle optics (7 atoms, 384 k-points, 192-point k-mesh for the optics, 95 bands, k·p interpolation between the k-points): 59 s on 4 vCPUs (AMD EPYC)."]}}